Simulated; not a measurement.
{"material": "amorphous Si₆₂Mg₁₇Y₁₁Al₁₀ oxynitride with 56% N", "nominal_atomic_percent": {"Al": 4.26, "Mg": 7.24, "N": 32.15, "O": 25.26, "Si": 26.41, "Y": 4.69}, "how_its_cells_were_made": "The learned potential PET-MAD-S 1.6 cooled 6 melts of about 100 atoms (starting temperature 3700 to 3900 K) at 82 to 86 K/ps, with its pressure corrected to DFT's, to 45% of their starting temperature, and then to 300 K in a few ps. VASP, in r²SCAN+rVV10 without spin, then relaxed each glass's atoms and volume at 0 K. Springs kept the hot anions from pairing. So fast a quench leaves more disorder than a real glass has, and the composition may really crystallise or unmix.", "cell": "Number 2 of 6. One cell's values scatter about the glass's.", "atoms_in_the_cell": {"Al": 4, "Mg": 7, "N": 33, "O": 25, "Si": 27, "Y": 5}, "structure": {"method": "A learned potential's quench, last relaxed in r²SCAN+rVV10 by our DFT code.", "cubic_cell_side_angstrom": 10.658, "positions_angstrom": {"Al": [[1.57, 5.56, 9.56], [8.85, 7.07, 10.06], [7.23, 2.57, 0.83], [0.1, 0.06, 7.18]], "Mg": [[9.75, 3.77, 0.5], [9.08, 0.48, 10.04], [3.1, 7.24, 0.8], [6.17, 4.05, 6.19], [1.32, 5.73, 6.07], [4.97, 1.53, 5.48], [7.45, 9.88, 4.78]], "N": [[7.53, 10.58, 8.78], [9.55, 7.46, 1.1], [4.48, 7.79, 3.96], [6.3, 0.02, 6.31], [6.22, 3.52, 10.3], [10.33, 7.12, 6.23], [1.97, 8.97, 4.61], [0.6, 9.09, 8.02], [0.21, 9.72, 0.13], [8.72, 3.32, 4.71], [6.25, 9.78, 3.08], [4.79, 8.43, 1.13], [10.27, 4.72, 2.18], [8.67, 8.03, 8.48], [7.77, 2.22, 7.18], [2.45, 10.36, 9.99], [5.47, 6.05, 10.37], [1.25, 2.41, 3.88], [4.63, 2.97, 7.12], [5.74, 8.48, 8.07], [1.52, 0.69, 6.15], [3.54, 0.73, 4.2], [6.36, 1.03, 1.13], [0.24, 3.94, 9.4], [3.32, 6.45, 5.74], [0.1, 7.23, 3.56], [3.75, 9.39, 6.25], [8.39, 5.27, 9.85], [6.06, 5.72, 4.89], [10.65, 6.38, 8.83], [8.76, 5.89, 3.79], [6.57, 7.04, 2.35], [2.31, 2.22, 8.58]], "O": [[4.16, 1.69, 10.36], [9.18, 4.51, 7.2], [10.57, 9.62, 2.79], [8.02, 7.94, 4.65], [2.43, 5.26, 0.5], [7.2, 8.1, 10.41], [2.85, 4.94, 8.35], [2.12, 0.41, 1.97], [10.47, 1.11, 8.66], [0.89, 1.83, 0.21], [10.45, 2.41, 6.41], [2.21, 7.59, 9.71], [1.98, 8.15, 1.96], [3.26, 2.69, 2.2], [3.84, 5.23, 3.14], [0.39, 4.74, 4.67], [8.77, 2.21, 0.15], [8.53, 10.09, 1.3], [6.29, 5.13, 8.01], [9.09, 10.51, 6.41], [7.94, 1.0, 3.46], [7.46, 3.41, 2.36], [4.44, 0.3, 8.23], [6.13, 2.72, 4.6], [2.06, 3.57, 6.26]], "Si": [[3.09, 3.42, 7.56], [6.03, 7.33, 0.66], [7.76, 0.49, 7.16], [1.12, 8.55, 3.22], [10.19, 7.74, 7.78], [3.34, 8.1, 5.19], [9.87, 9.13, 1.39], [9.56, 7.19, 4.8], [2.51, 1.58, 3.17], [1.35, 0.3, 0.54], [9.87, 6.39, 2.36], [7.48, 2.6, 3.76], [9.7, 4.41, 3.85], [7.24, 8.86, 8.82], [8.99, 3.07, 6.41], [7.27, 0.12, 2.18], [4.47, 6.1, 4.38], [7.16, 6.53, 3.89], [5.12, 9.78, 7.19], [5.47, 8.35, 2.74], [2.64, 10.41, 5.31], [1.39, 9.02, 9.51], [0.74, 2.32, 9.25], [3.29, 0.96, 9.19], [1.18, 2.27, 5.57], [6.68, 5.0, 9.62], [9.68, 4.95, 8.69]], "Y": [[4.3, 3.97, 0.75], [4.63, 6.51, 7.93], [6.01, 1.97, 8.75], [4.44, 0.08, 1.41], [1.82, 4.43, 2.9]]}}, "density": {"method": "The volume that VASP's r²SCAN+rVV10 gave after the learned potential's quench.", "known_error": "It was 4% from the measured density (root mean square) in 45 oxide glasses and dense films.", "g_per_cm3": 3.21}, "thermal_conductivity": {"method": "Calculated by the harmonic theory of Allen and Feldman, in r²SCAN+rVV10 without spin, by our plane-wave PAW DFT code. That relaxed the cell's atoms again at its volume, to 0.003 eV/Å, and found its force constants by perturbation theory, at 500 eV and Γ. They were interpolated to 4×4×4 wavevectors, with the long-ranged forces of the Born charges. A mode's diffusivity sums its couplings to the others by the heat flux, and we gave that sum's delta function a Gaussian's standard deviation of 1.5 meV, which is four spacings of the lower half of the modes. The modes have Bose–Einstein statistics, and the structure is frozen at every temperature. Anharmonicity, the long free paths of sound waves, any electrons' heat and a film's interfaces are left out.", "known_error": "It usually reads low, and it failed its check on films. For about 55 bulk oxide glasses at room temperature, it gave a median 0.8 of the measured value, and 0.65 to 1.1 for eight in ten. About a quarter of those were measured as diffusivities, which we multiplied by our own heat capacities. For 19 oxide and nitride films the median was 0.8 too, but that range was 0.5 to 1.6, and it predicted the changes between one laboratory's films no better than assuming none. In–Zn and In–Ga–Zn oxides read 0.45 to 0.75, and no oxide of Hf or Zr could be checked. Other temperatures are nearly unchecked, and the cold values can be much lower still, as Si₃N₄'s was at 100 K.", "at_300_k_w_per_m_k": 1.07, "along_x_y_and_z_at_300_k_w_per_m_k": [1.08, 1.08, 1.05], "by_temperature_w_per_m_k": {"100 K": 0.451, "150 K": 0.683, "200 K": 0.854, "250 K": 0.979, "300 K": 1.07, "400 K": 1.19, "500 K": 1.27, "600 K": 1.31}}, "dielectric_response": {"method": "Perturbation theory in r²SCAN+rVV10 by our DFT code, on a shifted 2×2×2 mesh, with the ions' part from the harmonic modes at Γ. One soft mode can dominate that part in a cell.", "known_error": "These weren't themselves checked against measurements. In 356 oxide cells both constants were a median 2% above those of a method in VASP, whose static constant erred by about 25% against measured oxides. That one was 1.6 to 1.8 times too high for five of nine films with much La or Zr, and only 0.4 to 0.6 of the four highest measured constants, those of Nb₂O₅, SrTa₂O₆, LaLuO₃ and a bismuth borate.", "electronic_dielectric_constant": 3.54, "static_dielectric_constant": 15.9, "mean_born_charges_e": {"Al": 2.78, "Mg": 2.1, "N": -2.34, "O": -2.03, "Si": 3.11, "Y": 3.63}}, "run_times": ["r²SCAN+rVV10 relaxation, perturbation theory with a field and Allen–Feldman sums in our DFT code (101 atoms): 473 s on 16 vCPUs (AMD EPYC)."]}